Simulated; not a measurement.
{"material": "amorphous Al₀.₉Pr₀.₁O₁.₅ on 4H-SiC", "family": "amorphous insulators on GaN and silicon carbide", "design": {"channel": "4H-SiC", "host": "Al", "guest": "Pr", "share": 0.1, "nitrogen": 0}, "what": "one cell of amorphous Al₀.₉Pr₀.₁O₁.₅", "formula": "Al43Pr5O72", "method": "Quenched from the melt with the learned potential PET-MAD, which also gave the vibrations, and relaxed with its cell in r²SCAN (our DFT code). The gap with vibrations is from one snapshot, so its difference from the gap at rest is noisy. A gap is at Γ. It passes over one filled level for every 20 anions, and up to as many empty ones that are spread over fewer than ten atoms. Our DFT code is version 0.2.0, and VASP is version 6.6.1, in our patched build r10. PET-MAD gives forces in two ways, as the gradient of its energy and by a quicker direct prediction, which needn't agree with it. This cell was quenched with the gradient, and the glasses in the method's own check against measurements with the direct forces. The optical permittivity is from r²SCAN in VASP.", "check_against_measurements": {"summary": "Barriers for holes were compared with 18 photoemission values from three groups, mostly of simple oxides on GaN. A change of insulator within one group's values was 0.63 eV off, against 1.03 eV for predicting no change, but among the metal oxides alone it was hardly better than predicting no change. Barriers for electrons failed the same check (1.6 eV off, no better than no change), and oxynitrides, the interface's own dipole and the other properties are unchecked.", "properties": {"barrier for holes": {"bar": "missed, with an error in a change of 0.63 eV, where 0.5 was allowed and predicting no change gives 1.03", "least_change_taken_as_resolved": "0.65 eV"}}, "failed": {"barrier for electrons": "an error in a change of 1.63 eV, against a bar of 0.50 and 1.60 for predicting no change"}}, "known_limit": "Against 12 measured cases on GaN and SiC, ten of this method's conduction edges were within about 0.8 eV, as often high as low. MgO's was about 3 eV too low, and that of an oxide of Al and Ti 1.5 eV too high. So a change in the barrier for electrons between insulators was no better than predicting none. Where our DFT code holds a lanthanide's 4f shell in the core, it uses pslibrary's PAW files with an added f projector. That projector was set by agreement with VASP, so a repeat in VASP isn't wholly independent.", "caveats": ["The learned potential treated Pr as La. DFT has Pr with its 4f shell in the core, so the edges leave out any 4f levels.", "By our own rule, a cell is partly crystallised if its cations' strongest Bragg peak is over half a perfect crystal's. Glassy ones have 0.15 to 0.4 of it, and some lie between.", "The hybrid's gaps of these glasses can miss those of real films by about 2 eV either way. Silica's is 9.9 eV against a measured 8.9 (Afanas'ev and Stesmans, 2000), and MgO's barriers on GaN are 2.3 eV for holes and 0.1 for electrons, against a measured 1.2 and 2.8 (Supardan and colleagues, 2019)."], "quench_ps": 13.8, "partly_crystallised": false, "density_g_cm3": 3.522, "optical_permittivity_zz": 2.913, "gap_ev": {"r2scan": 4.26, "hse06": 5.308, "dielectric_dependent_pbe0": 6.96, "dielectric_dependent_pbe0_with_vibrations": 6.944}, "cations": {"Al": {"anions_around": 4.465, "median_bond_angstrom": 1.801}, "Pr": {"anions_around": 7.4, "median_bond_angstrom": 2.507}}, "largest_force_left_ev_angstrom": 0.022, "structure_from_learned_potential": {"lattice_angstrom": [[11.3, 0.0, 0.0], [0.0, 11.3, 0.0], [0.0, 0.0, 11.3]], "sites_fractional": [["O", 0.5927, 0.242, 0.3762], ["O", 0.9307, 0.5549, 0.1861], ["O", 0.5455, 0.1292, 0.0344], ["O", 0.109, 0.9523, 0.5341], ["O", 0.868, 0.7284, 0.9177], ["O", 0.6748, 0.5245, 0.2168], ["O", 0.2934, 0.0127, 0.3799], ["Al", 0.0962, 0.7824, 0.5747], ["Pr", 0.0585, 0.569, 0.0279], ["O", 0.1665, 0.3572, 0.7777], ["O", 0.5568, 0.7708, 0.911], ["O", 0.0446, 0.0325, 0.2999], ["O", 0.6947, 0.7413, 0.0946], ["O", 0.3636, 0.7546, 0.767], ["Al", 0.5615, 0.5917, 0.3016], ["O", 0.4663, 0.6642, 0.204], ["Al", 0.5796, 0.7874, 0.4926], ["Al", 0.0538, 0.2746, 0.7006], ["Pr", 0.8536, 0.4645, 0.5946], ["Pr", 0.28, 0.4013, 0.2323], ["O", 0.5781, 0.1133, 0.5966], ["Al", 0.5164, 0.7059, 0.0562], ["Al", 0.6579, 0.4475, 0.0283], ["Al", 0.8735, 0.6908, 0.4225], ["Al", 0.187, 0.096, 0.2987], ["Pr", 0.5174, 0.0458, 0.3942], ["Al", 0.1262, 0.5169, 0.7414], ["O", 0.2093, 0.2177, 0.2015], ["O", 0.1564, 0.1847, 0.4399], ["Al", 0.4576, 0.1119, 0.6938], ["Al", 0.6491, 0.3683, 0.2869], ["Al", 0.8433, 0.5809, 0.8674], ["O", 0.2814, 0.1791, 0.9497], ["O", 0.8953, 0.9095, 0.1571], ["Al", 0.3104, 0.6629, 0.2216], ["Pr", 0.8519, 0.1609, 0.3089], ["Al", 0.5962, 0.9887, 0.0867], ["O", 0.4633, 0.2383, 0.7921], ["O", 0.7988, 0.1207, 0.1037], ["O", 0.2393, 0.0157, 0.1422], ["Al", 0.7217, 0.7247, 0.6845], ["O", 0.1367, 0.62, 0.6133], ["Al", 0.1857, 0.1371, 0.0684], ["O", 0.9218, 0.963, 0.9056], ["O", 0.2938, 0.595, 0.3579], ["Al", 0.789, 0.6161, 0.1611], ["O", 0.0175, 0.8486, 0.7037], ["O", 0.2933, 0.3812, 0.456], ["O", 0.0051, 0.7793, 0.4391], ["Al", 0.197, 0.0844, 0.553], ["Al", 0.9374, 0.4402, 0.2979], ["O", 0.7216, 0.1415, 0.8661], ["Al", 0.7621, 0.8521, 0.202], ["Al", 0.7136, 0.7944, 0.9363], ["O", 0.8145, 0.7003, 0.5656], ["O", 0.6634, 0.9205, 0.4987], ["O", 0.7416, 0.5855, 0.7547], ["O", 0.7941, 0.3677, 0.3566], ["Al", 0.9682, 0.2754, 0.0523], ["O", 0.1049, 0.7557, 0.9245], ["O", 0.2281, 0.5716, 0.8487], ["Al", 0.7032, 0.2127, 0.0179], ["Al", 0.4522, 0.6416, 0.698], ["O", 0.9178, 0.5438, 0.4225], ["O", 0.5151, 0.3587, 0.5863], ["O", 0.3887, 0.5731, 0.5717], ["O", 0.4731, 0.5117, 0.7875], ["Al", 0.3203, 0.8952, 0.1006], ["Al", 0.2573, 0.6223, 0.5035], ["O", 0.6429, 0.3579, 0.8955], ["O", 0.0312, 0.1271, 0.0436], ["O", 0.7361, 0.8462, 0.7827], ["O", 0.5693, 0.7311, 0.6421], ["O", 0.8361, 0.0316, 0.6948], ["Al", 0.4306, 0.4401, 0.4882], ["O", 0.3034, 0.8772, 0.9449], ["O", 0.3357, 0.0863, 0.6106], ["Al", 0.7552, 0.032, 0.5599], ["O", 0.5059, 0.451, 0.3462], ["Al", 0.4061, 0.5288, 0.9349], ["O", 0.9812, 0.5372, 0.8052], ["O", 0.617, 0.6615, 0.4201], ["Al", 0.9806, 0.9987, 0.6381], ["O", 0.1015, 0.3527, 0.0112], ["O", 0.2788, 0.8126, 0.2333], ["O", 0.8048, 0.7296, 0.2872], ["Al", 0.5519, 0.3702, 0.7537], ["O", 0.6559, 0.9661, 0.2325], ["Al", 0.7761, 0.9968, 0.837], ["O", 0.8963, 0.9928, 0.491], ["O", 0.4554, 0.8484, 0.4239], ["Al", 0.2282, 0.3315, 0.9201], ["O", 0.7678, 0.1763, 0.5018], ["Al", 0.779, 0.28, 0.816], ["O", 0.2147, 0.5725, 0.1434], ["O", 0.0603, 0.3785, 0.5826], ["O", 0.7036, 0.9441, 0.981], ["O", 0.9109, 0.3018, 0.739], ["O", 0.9395, 0.3078, 0.1992], ["O", 0.3451, 0.4003, 0.9914], ["O", 0.6557, 0.3226, 0.13], ["Al", 0.1449, 0.3401, 0.4588], ["Al", 0.3082, 0.8579, 0.385], ["Al", 0.2566, 0.7273, 0.8904], ["Al", 0.9832, 0.8247, 0.8597], ["O", 0.3642, 0.6716, 0.9974], ["Al", 0.4385, 0.1483, 0.9201], ["O", 0.7879, 0.537, 0.0074], ["O", 0.477, 0.8867, 0.0955], ["Al", 0.9111, 0.0203, 0.0538], ["O", 0.8431, 0.2995, 0.965], ["O", 0.0914, 0.4092, 0.3335], ["O", 0.2379, 0.7774, 0.4984], ["Al", 0.635, 0.2546, 0.542], ["Al", 0.0095, 0.932, 0.4072], ["O", 0.5427, 0.5492, 0.0154], ["O", 0.0805, 0.1247, 0.6654], ["Al", 0.4379, 0.8644, 0.8594], ["O", 0.6949, 0.3268, 0.6825], ["O", 0.4613, 0.0162, 0.8236]]}, "structure_after_r2scan": {"lattice_angstrom": [[11.143, 0.185, 0.176], [0.185, 11.488, -0.149], [0.176, -0.149, 11.119]], "sites_fractional": [["O", 0.6016, 0.2349, 0.3766], ["O", 0.9278, 0.5477, 0.1832], ["O", 0.5375, 0.1284, 0.0446], ["O", 0.1124, 0.9519, 0.5288], ["O", 0.8651, 0.7304, 0.9138], ["O", 0.6744, 0.523, 0.2084], ["O", 0.2927, 0.0086, 0.3799], ["Al", 0.0986, 0.7819, 0.5713], ["Pr", 0.0552, 0.5706, 0.0219], ["O", 0.1727, 0.3584, 0.7737], ["O", 0.5549, 0.7704, 0.91], ["O", 0.0446, 0.0371, 0.3012], ["O", 0.6928, 0.7437, 0.0951], ["O", 0.3635, 0.752, 0.766], ["Al", 0.5576, 0.5886, 0.302], ["O", 0.4659, 0.6667, 0.2071], ["Al", 0.5852, 0.7876, 0.4893], ["Al", 0.0558, 0.2764, 0.7011], ["Pr", 0.8514, 0.46, 0.5921], ["Pr", 0.2794, 0.4027, 0.226], ["O", 0.5893, 0.1136, 0.6009], ["Al", 0.5158, 0.7082, 0.0577], ["Al", 0.6562, 0.4512, 0.0332], ["Al", 0.8816, 0.6923, 0.4184], ["Al", 0.1895, 0.0957, 0.2954], ["Pr", 0.5122, 0.0446, 0.4071], ["Al", 0.1338, 0.5176, 0.7381], ["O", 0.2155, 0.2164, 0.2011], ["O", 0.1596, 0.1842, 0.4397], ["Al", 0.4609, 0.1124, 0.695], ["Al", 0.6491, 0.3637, 0.292], ["Al", 0.8431, 0.5844, 0.8621], ["O", 0.2806, 0.1801, 0.9482], ["O", 0.8955, 0.9123, 0.1642], ["Al", 0.3059, 0.6613, 0.2103], ["Pr", 0.8562, 0.1594, 0.3154], ["Al", 0.5872, 0.9891, 0.0949], ["O", 0.4645, 0.2369, 0.796], ["O", 0.7934, 0.1185, 0.1137], ["O", 0.234, 0.0149, 0.1427], ["Al", 0.7228, 0.7309, 0.683], ["O", 0.1412, 0.6197, 0.6115], ["Al", 0.1855, 0.1361, 0.068], ["O", 0.9197, 0.9629, 0.9101], ["O", 0.2934, 0.5903, 0.3486], ["Al", 0.787, 0.6166, 0.1593], ["O", 0.0202, 0.8513, 0.7024], ["O", 0.2959, 0.3772, 0.4498], ["O", 0.0145, 0.7778, 0.4301], ["Al", 0.2038, 0.0794, 0.5455], ["Al", 0.9363, 0.4399, 0.2986], ["O", 0.7164, 0.1443, 0.872], ["Al", 0.7603, 0.8527, 0.2049], ["Al", 0.7103, 0.7989, 0.9362], ["O", 0.817, 0.716, 0.5603], ["O", 0.6614, 0.9212, 0.501], ["O", 0.7459, 0.5909, 0.7459], ["O", 0.7885, 0.3737, 0.3732], ["Al", 0.9658, 0.2778, 0.0541], ["O", 0.1011, 0.757, 0.9268], ["O", 0.2339, 0.5731, 0.8499], ["Al", 0.701, 0.2102, 0.0276], ["Al", 0.456, 0.6391, 0.6933], ["O", 0.9213, 0.5461, 0.4219], ["O", 0.5116, 0.3501, 0.5883], ["O", 0.3935, 0.5687, 0.5664], ["O", 0.4732, 0.5134, 0.7846], ["Al", 0.3146, 0.8915, 0.1007], ["Al", 0.2627, 0.6212, 0.4981], ["O", 0.64, 0.3638, 0.8952], ["O", 0.0296, 0.129, 0.0452], ["O", 0.734, 0.852, 0.7825], ["O", 0.5693, 0.7337, 0.6414], ["O", 0.8363, 0.0336, 0.6988], ["Al", 0.4315, 0.4312, 0.4886], ["O", 0.2999, 0.8796, 0.9424], ["O", 0.348, 0.0856, 0.5987], ["Al", 0.753, 0.0319, 0.5638], ["O", 0.5097, 0.4477, 0.3461], ["Al", 0.3982, 0.5327, 0.9351], ["O", 0.9868, 0.539, 0.8047], ["O", 0.6183, 0.6564, 0.4193], ["Al", 0.9832, 0.0009, 0.6365], ["O", 0.0968, 0.3548, 0.0097], ["O", 0.2705, 0.8101, 0.2327], ["O", 0.808, 0.7301, 0.2843], ["Al", 0.5496, 0.3696, 0.7561], ["O", 0.648, 0.9646, 0.239], ["Al", 0.773, 0.9993, 0.8418], ["O", 0.8957, 0.9851, 0.4903], ["O", 0.46, 0.8477, 0.4203], ["Al", 0.2296, 0.3301, 0.9183], ["O", 0.7792, 0.1741, 0.5083], ["Al", 0.7752, 0.2814, 0.8207], ["O", 0.2089, 0.5686, 0.1398], ["O", 0.0594, 0.378, 0.5825], ["O", 0.6981, 0.9459, 0.9852], ["O", 0.9106, 0.3076, 0.7451], ["O", 0.9323, 0.3074, 0.2042], ["O", 0.3437, 0.4019, 0.989], ["O", 0.6453, 0.3245, 0.1323], ["Al", 0.1472, 0.3373, 0.455], ["Al", 0.3121, 0.8546, 0.3829], ["Al", 0.255, 0.731, 0.8914], ["Al", 0.9811, 0.8253, 0.8584], ["O", 0.3559, 0.6785, 0.0082], ["Al", 0.4406, 0.1475, 0.9237], ["O", 0.7881, 0.5384, 0.0016], ["O", 0.4722, 0.8861, 0.0996], ["Al", 0.9125, 0.0214, 0.0606], ["O", 0.8367, 0.2946, 0.9728], ["O", 0.0919, 0.404, 0.3306], ["O", 0.2455, 0.7742, 0.4989], ["Al", 0.6418, 0.2529, 0.5413], ["Al", 0.0129, 0.9287, 0.4001], ["O", 0.5373, 0.5526, 0.0131], ["O", 0.0842, 0.1253, 0.6652], ["Al", 0.4373, 0.8645, 0.854], ["O", 0.6962, 0.328, 0.681], ["O", 0.4615, 0.0153, 0.822]]}, "run_times": ["r²SCAN and HSE06 on the channel's crystal in our DFT code (8 atoms): 8 s on 16 vCPUs (Intel Xeon).", "melt and quench of the insulator on the channel with PET-MAD, 10 runs (290 atoms): 682 to 1,990 s each on 16 vCPUs (AMD EPYC, Intel Xeon).", "r²SCAN relaxation of the stack in our DFT code, 10 runs (386 atoms): 260 to 548 s each on 16 vCPUs (Intel Xeon).", "melt, quench and vibrations of the glass with PET-MAD, on its energy's gradient, 6 runs (120 atoms): 4,096 to 5,014 s each on 4 vCPUs (AMD EPYC).", "r²SCAN relaxation of the glass in our DFT code, 6 runs (120 atoms): 87 to 189 s each on 16 vCPUs (AMD EPYC, Intel Xeon).", "levels of the glass in our DFT code, once with HSE06 and twice with dielectric-dependent PBE0, 6 runs (120 atoms): 158 to 333 s each on 16 vCPUs (AMD EPYC, Intel Xeon)."]}